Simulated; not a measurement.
{"formula": "CrRu2", "space_group": "Cm", "property": "orbital make-up of the electronic states", "method": {"name": "r²SCAN, with Löwdin's projections of the states", "program": "our DFT code", "known_error": "In our tests on 61 crystals, our DFT code and VASP agreed within 0.05 eV on a centre and 1 point on a share nine times in ten, but another choice of orbitals often changes a share by 10 to 60% of itself, and typically moves a centre by 0.1 eV, or by 0.3 for an early metal's d and 0.7 for a metal's p."}, "notes": ["Our DFT code projects the states on free atoms' orbitals, made orthogonal by Löwdin's method, and our own script averages over energy, so counts and shares are approximate.", "A shell's centre is the mean energy of the middle 80% of its filled states, over all its element's atoms, and its marks are the means around their 10% and 90% points. Its count includes its share of the bonds, so a formally empty shell has one too.", "Energies are from the Fermi level, and states are counted down to −12 eV, or −17 for Cr 3d. A shell may have gaps between its marks, so its centre is a mean and needn't be a level. Weight in a distant band can pull a mark far out, and the centre too.", "Densities of states are of both spins, and are converged to about 5%, except beside narrow peaks and in dips. Those at the Fermi level are averaged over about 0.1 eV, so beside a steep edge they take in its tail.", "The rest of the states lies in shells that aren't named, such as most elements' outer s, or in no orbital, as between the atoms. Most metals' empty p shells aren't projected on, so their neighbours' counts and shares take in part of that weight.", "The remaining notes are on the crystal's structure and ground state.", "r²SCAN puts the magnetic metals Cr, Fe and Co too low in energy beside many of their compounds, so one that has been made can seem unstable, most of all where that element is among its competing phases.", "r²SCAN can give a metal moments that are too large, or that the real one lacks, and can choose the wrong order."], "caution": "The crystal's structure or ground state is in some doubt; see the notes after the results.", "values": {"filled_shells": {"Cr 3d": {"electrons_per_atom": 4.9, "centre_eV": -2.13, "lower_mark_eV": -4.5, "upper_mark_eV": -0.5}, "Ru 4d": {"electrons_per_atom": 7.2, "centre_eV": -2.99, "lower_mark_eV": -5.2, "upper_mark_eV": -0.8}}, "states_at_the_fermi_level_per_eV_per_atom": 0.82, "mean_states_per_eV_per_atom_in_ranges_from_the_fermi_level": {"−1.5 to 0 eV": 1.28, "−0.3 to 0 eV": 0.91, "0 to 0.3 eV": 0.75, "0 to 1.5 eV": 0.92}, "shares_at_the_fermi_level_percent": {"Ru 4d": 60, "Cr 3d": 30, "the rest": 10}, "states_at_the_fermi_level_per_eV_per_atom_of_its_element": {"Cr 3d": 0.74, "Ru 4d": 0.74}}, "structure": {"cell": {"a": 9.698, "b": 2.697, "c": 6.307, "beta": 103.65}, "sites": [["Cr", "2a", 0, 0, 0], ["Cr", "2a", 0.3283, 0, 0.6585], ["Ru", "2a", 0.0549, 0, 0.6089], ["Ru", "2a", 0.3869, 0, 0.2748], ["Ru", "2a", 0.665, 0, 0.3313], ["Ru", "2a", 0.7204, 0, 0.9396]], "relaxed_in": "r²SCAN", "starting_structure": "a calculated one from the Alexandria database"}, "ground_state": {"method": "r²SCAN", "program": "our DFT code", "energy_above_hull_meV_per_atom": 79, "magnetic_order": "antiferromagnetic"}, "notes_on_the_results": {"notes": ["Within 1.5 eV of the Fermi level the density of states, per eV and atom and averaged over about 0.1 eV, is highest (1.66) at −1.10 eV. Within 1.5 eV of the Fermi level it is lowest (0.74) at +0.20 eV.", "The remaining notes are on the crystal's structure and ground state.", "In its magnetic order, a distortion shifts atoms by up to 0.02 Å, which is averaged out in the structure that is given."]}, "run_times": {"this_property": ["Our DFT code, r²SCAN single point with density of states (24 atoms, 168 k-points, 924-point k-mesh for the density of states, spin-polarised): 15 min on 16 vCPUs (Intel Xeon)."]}}